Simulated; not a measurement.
{"formula": "Mn(C10H8N2)Cl3·H2O", "space_group": "P-1", "property": "a calculation that gave no result", "of": {"calculation": "an absorption spectrum", "settings": {"gap": "HSE06", "wavelength": 589, "thickness": 500}}, "method": {"name": "an absorption spectrum, for the crystal as relaxed in r²SCAN+rVV10", "program": "dft"}, "notes": ["The remaining notes are on the crystal's structure and ground state.", "Without a U, the gap in r²SCAN+rVV10 of a compound with moments on an open d shell can be several times too narrow.", "r²SCAN+rVV10 can choose the wrong magnetic order, or give one to a crystal that really has none."], "structure": {"cell": {"a": 6.508, "b": 9.802, "c": 10.033, "alpha": 83.36, "beta": 72.58, "gamma": 79.26}, "sites": [["N", "2i", 0.2333, 0.3765, 0.1775], ["N", "2i", 0.2544, 0.2272, 0.408], ["H", "2i", 0.2105, 0.3797, 0.978], ["H", "2i", 0.2251, 0.6341, 0.9274], ["H", "2i", 0.2599, 0.034, 0.514], ["H", "2i", 0.2575, 0.7687, 0.1161], ["H", "2i", 0.2719, 0.6462, 0.3434], ["H", "2i", 0.271, 0.5302, 0.5304], ["H", "2i", 0.2945, 0.1185, 0.729], ["H", "2i", 0.2938, 0.3731, 0.7376], ["H", "2i", 0.3482, 0.9392, 0.9089], ["H", "2i", 0.3332, 0.8403, 0.7996], ["Mn", "2i", 0.2106, 0.1693, 0.2285], ["C", "2i", 0.2246, 0.4434, 0.055], ["C", "2i", 0.2329, 0.5841, 0.0284], ["C", "2i", 0.2518, 0.4473, 0.2802], ["C", "2i", 0.2513, 0.6583, 0.1328], ["C", "2i", 0.2598, 0.3645, 0.4097], ["C", "2i", 0.2671, 0.1424, 0.5204], ["C", "2i", 0.2609, 0.5893, 0.26], ["C", "2i", 0.2726, 0.4198, 0.5277], ["C", "2i", 0.2844, 0.1908, 0.6405], ["C", "2i", 0.285, 0.3314, 0.6444], ["O", "2i", 0.4237, 0.858, 0.8564], ["Cl", "2i", 0.1833, 0.1315, 0.0155], ["Cl", "2i", 0.1929, 0.7522, 0.6694], ["Cl", "2i", 0.2135, 0.9473, 0.3039]], "relaxed_in": "r²SCAN+rVV10", "starting_structure": "a measured one from the Crystallography Open Database"}, "ground_state": {"method": "r²SCAN+rVV10", "program": "dft", "energy_above_hull_meV_per_atom": 205, "magnetic_order": "antiferromagnetic"}, "notes_on_the_results": {"notes": ["The electrons settled in another state when the spectrum was calculated.", "The remaining notes are on the crystal's structure and ground state.", "Its volume ends 5% smaller than in the measured structure from which it began. The calculation leaves out thermal and zero-point expansion."]}, "run_times": {"this_calculation": ["r²SCAN+rVV10 single point with independent-particle optics (108 atoms, 36 k-points, 18-point k-mesh for the optics, 501 bands, k·p interpolation between the k-points, spin-polarised): 2.4 min on 16 vCPUs (AMD EPYC).", "r²SCAN+rVV10 single point with independent-particle optics (108 atoms, 36 k-points, 1 k-point for the optics, 151 empty bands, spin-polarised): 10 min on 16 vCPUs (Intel Xeon).", "Together these used 3.4 vCPU-hours."]}}